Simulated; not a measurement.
{"formula": "Cs3Sr2US6", "space_group": "C2/m", "property": "relaxed structure and formation energy", "method": {"name": "r²SCAN+rVV10", "program": "dft", "known_error": "On compounds of Pa to Cm in our tests, with or without rVV10, it missed over 50 measured formation enthalpies by 0.07 to 0.08 eV per atom and 147 volumes by 2.2% on average. Its competing phases and elements may have used any of our builds. Put on one zero, their energies agreed within 0.13 meV per atom in nine of ten, but about one magnetic run in fifty ended in another state."}, "notes": ["A learned potential took the relaxation's first steps, and DFT finished it. No distortion of lower symmetry was looked for, except any that an order of spins or orbitals brings, so the crystal may be unstable against one.", "The values with spin–orbit coupling rest on a further run, with no atom moved and the spins started along c. All the others leave it out. With Pa to Cm we haven't tested the coupling's effect on the formation energy against measurement, and it can differ much between functionals and between programs.", "The hull is built from a list of measured and predicted phases of these elements, in the same method. Most of those were relaxed by a learned potential and then loosely by DFT, which in a few left the potential's cell as it was.", "In our tests the cohesive energies of Th to Cm missed by up to 1 eV per atom.", "A label such as Cs1 counts that element's sites, in the structure's order.", "The formation energy is relative to bcc Cs, fcc Sr (ferromagnetic in r²SCAN+rVV10, unlike the real metal; the moments lower that metal by about 8 meV per Sr atom), α-U and orthorhombic S₈.", "Our list of phases has no other structure of this formula, so none was compared.", "A partly filled 5f shell has several states in r²SCAN, and a calculation can end in one that is up to 0.1 eV per atom above the lowest, with another gap and another ranking of the magnetic orders.", "The moments on uranium are the spins alone, without the orbital moment, which opposes the spin and is usually as large or larger. The real moments on uranium, and their order, may be quite different, or they may vanish.", "Uranium has no stable isotope, so this crystal is radioactive.", "With spin–orbit coupling a gap in r²SCAN+rVV10 is usually too narrow, so it needn't be nearer the real one than the gap without.", "r²SCAN+rVV10 can choose the wrong magnetic order, or give one to a crystal that really has none."], "caution": "Some of these results are doubtful; see the notes after them.", "values": {"formation_energy_eV_per_atom": -1.938, "energy_above_hull_meV_per_atom": 0, "cohesive_energy_eV_per_atom": 4.5, "band_gap_eV": 1.47, "gap_is_direct": true, "least_direct_gap_eV": 1.47, "density_g_per_cm3": 4.45, "volume_Å3_per_atom": 31.21, "magnetic_order": "ferromagnetic", "kind_of_order_is_decided_in_this_method": false, "net_moment_μB_per_formula_unit": 1.0, "formation_energy_with_spin_orbit_eV_per_atom": -1.947, "band_gap_with_spin_orbit_eV": 1.24, "dimensions_of_bonding": 3, "is_polar": false, "nearest_neighbours_Å": {"U–S": 2.65, "Sr–S": 2.99, "Cs–S": 3.43}, "neighbours": {"Cs1": "6 S (4 at 3.43 and 2 at 3.67 Å)", "Cs2": "6 S (2 at 3.43, 2 at 3.47 and 2 at 3.62 Å)", "Sr": "6 S (2 at 2.99, 2 at 3.00 and 2 at 3.01 Å) [SrS₆ octahedron, angles 76 to 97°]", "U": "6 S (4 at 2.65 and 2 at 2.66 Å) [US₆ octahedron]", "S1": "1 U at 2.66 Å, 2 Sr at 3.01 Å and 3 Cs (2 at 3.47 and 1 at 3.67 Å)", "S2": "1 U at 2.65 Å, 2 Sr at 2.99 and 3.00 Å and 3 Cs (2 at 3.43 and 1 at 3.62 Å)"}, "lowest_mixture_of_other_formulas": [{"formula": "Cs3US4", "space_group": "P2/c", "share_of_atoms": 0.667, "formation_energy_eV_per_atom": -1.606, "structure_is_by_analogy": true}, {"formula": "SrS", "space_group": "Fm-3m", "share_of_atoms": 0.333, "formation_energy_eV_per_atom": -2.489, "structure_is_from": "the Materials Project"}], "energy_above_that_mixture_meV_per_atom": -38}, "structure": {"cell": {"a": 7.372, "b": 12.737, "c": 8.339, "beta": 106.98}, "sites": [["Cs", "2a", 0, 0, 0], ["Cs", "4g", 0, 0.3241, 0], ["Sr", "4h", 0, 0.1658, 0.5], ["U", "2d", 0, 0.5, 0.5], ["S", "4i", 0.2667, 0, 0.691], ["S", "8j", 0.2112, 0.3508, 0.6862]], "relaxed_in": "r²SCAN+rVV10", "before_relaxation": {"source": "a calculated one from the Alexandria database", "space_group": "C2/m", "cell": {"a": 7.47, "b": 12.917, "c": 8.402, "beta": 107.16}, "sites": [["Cs", "2a", 0, 0, 0], ["Cs", "4g", 0, 0.3271, 0], ["Sr", "4h", 0, 0.1661, 0.5], ["U", "2d", 0, 0.5, 0.5], ["S", "4i", 0.2672, 0, 0.6878], ["S", "8j", 0.21, 0.3517, 0.6849]]}}, "notes_on_the_results": {"notes": ["Another state ties with parallel spins, which are shown by convention.", "Through its 6 S, Sr shares edges with 3 Sr and 3 U. Through its 6 S, U shares edges with 6 Sr. That count leaves out Cs.", "The relaxed crystal is itself among the listed phases, one from Alexandria.", "The magnetic order is undecided, since the lowest states are too close to rank with confidence. The spins lie 7.4 Å or more apart and hardly couple, so they would be paramagnetic at all but the lowest temperatures.", "The band gap is direct, at the zone-boundary point k = (0, 0, 0.5). Both edges of the gap belong to the majority spin. The valence bands are as high at Γ, to within 0.01 eV. r²SCAN puts the filled 5f levels of uranium too high and the empty ones too low, so the real gap may be much wider than r²SCAN's. Here k is in the reciprocal axes of the conventional cell."]}, "run_times": {"relaxation_and_ground_state": ["The learned potential PET-OMat, first guess at the structure, which DFT may not use (12 atoms): 12 s on 4 vCPUs (Intel Xeon).", "r²SCAN+rVV10 single point, 7 runs (12 atoms): from 12 s (3×3×3 k-mesh, light settings) to 33 s (36 k-points, spin-polarised, light settings) on 4 vCPUs (Intel Xeon), summing to 2.6 min.", "r²SCAN+rVV10 single point, 7 runs (spin-polarised): from 8 s (24 atoms, 12 k-points, light settings) to 60 s (24 atoms, 50 k-points) on 16 vCPUs, summing to 2.1 min.", "r²SCAN+rVV10 relaxation (12 atoms, 3×3×3 k-mesh, spin-polarised, 6 steps): 1.8 min on 16 vCPUs (Intel Xeon).", "r²SCAN+rVV10 single point with band energies, 3 runs (12 atoms, spin-polarised): from 8 s (3×3×3 k-mesh, bands at 14 k-points) to 32 s (100 k-points, bands at 77 k-points) on 16 vCPUs, summing to 62 s.", "r²SCAN+rVV10+SOC single point with band energies, 2 runs (12 atoms, 3×3×3 k-mesh): 27 s (bands at 14 k-points) and 42 s (with a search for the band edges over many further k-points) on 16 vCPUs (Intel Xeon).", "Together these used 1.8 vCPU-hours."]}}